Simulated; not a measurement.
{"formula": "Mg3CdTe4", "space_group": "P-43m", "property": "a dopant's or impurity's charge states, levels and formation energy", "of": {"defect": "Cr on Mg's site"}, "series": ["Guests on Mg's site in Mg3CdTe4 (P-43m)", "Cr on Mg's site in different crystals"], "results": {"r²SCAN+rVV10": {"method": {"name": "r²SCAN+rVV10 supercell at one k-point, searched from several starting structures in PBEsol, corrected for its size, and set against HSE06's band edges, with the energies of the states that are stable or nearly so from a larger supercell of 96 atoms", "program": "VASP 6.6.1 for the supercells and the alignment of the band edges, and our DFT code for the host's permittivities, gap in HSE06 and competing phases, with our own scripts for the search, the relaxations and the size correction", "known_error": "As it's run here, against 45 measured levels of 3d metals on a site (19 in Si or Ge), this method was 0.21 eV off on average, or 17% of the gap (101% at worst), and mostly too high, where guessing mid-gap is 24% off. Any that it didn't find in the gap (8) count as at its edge. That missed our pass mark, since it often mistook the change from one guest to another. As it's run here, 30 levels of 3d metals were 0.19 eV from measured ones on average, or 22% of their mean depth, and mostly too high. Any that it didn't find in the gap (1) count as at its edge. The tests of the method as it's run here weren't blind: the calculation, and our rules for which values count, were refined after results on those cases had been seen, though nothing was fitted to them. With earlier builds and no larger supercell, a blind test passed our mark on 28 levels of Ti to Cu, nearly all in tetrahedral semiconductors, whose depths were 0.18 eV from measured ones on average (21% of the mean depth), though both in gaps of over 3.5 eV were 0.8 eV too high. Formation energies were checked only for 8 interstitial 3d metals in Si, and were 0.43 eV (16%) from measured ones on average, and mostly too low.", "formation_energies": "They are VASP's, all raised by 0.01 eV, which is our DFT code's difference from it on single points at a charge of 0, each with its own elements. That is because VASP's PAW files here are lighter."}, "values": {"host_band_gap_in_HSE06_eV": 2.75, "stable_charges": [2, 1, 0, -1], "transition_levels": [{"charges": "+2/+1", "above_valence_band_eV": 0.03, "below_conduction_band_eV": 2.73}, {"charges": "+1/0", "above_valence_band_eV": 0.73, "below_conduction_band_eV": 2.02}, {"charges": "0/-1", "above_valence_band_eV": 1.88, "below_conduction_band_eV": 0.87}], "formation_energy_with_fermi_level_at_valence_band_top_eV": {"+2": 0.2, "+1": 0.23, "0": 0.96, "-1": 2.84}, "formation_energy_with_fermi_level_in_mid_gap_eV": 0.96, "growth_for_these_energies": {"favours_the_defect": "most", "chemical_potentials_from_elements_at_0_K_eV": {"Cr": 0.0, "Mg": -1.25}, "in_equilibrium_with": ["elemental Cr", "solid Cr₃Te₄ from the Materials Project", "solid MgTe from the Materials Project"]}, "unpaired_electrons": {"+2": 2, "+1": 3, "0": 4, "-1": 5}, "capture_of_a_carrier": {"charge_before": -1, "captures": "hole", "zero_phonon_line_eV": 1.88, "relaxation_energy_eV": 0.21, "mean_phonon_energy_meV": 22, "huang_rhys_factor": 9.6, "classical_barrier_to_nonradiative_capture_eV": 3.31, "emission_peak_if_radiative_eV": 1.67, "emission_width_at_300_K_eV": 0.25}}, "bader_charges": {"method": "Bader's partition of r²SCAN+rVV10's density in our DFT code, on VASP's structures and spins, in units of e. They are usually much smaller than formal charges.", "by_the_cell's_charge": {"+2": {"guest": 1.04, "atom_that_it_replaces": 1.6, "nearest_neighbours": [{"element": "Te", "count": 4, "mean_charge": -0.96, "in_the_perfect_crystal": -1.36}]}, "+1": {"guest": 1.05, "atom_that_it_replaces": 1.6, "nearest_neighbours": [{"element": "Te", "count": 4, "mean_charge": -1.08, "in_the_perfect_crystal": -1.36}]}, "0": {"guest": 0.97, "atom_that_it_replaces": 1.6, "nearest_neighbours": [{"element": "Te", "count": 4, "mean_charge": -1.19, "in_the_perfect_crystal": -1.36}]}, "−1": {"guest": 0.7, "atom_that_it_replaces": 1.6, "nearest_neighbours": [{"element": "Te", "count": 4, "mean_charge": -1.26, "in_the_perfect_crystal": -1.36}]}}}, "second_code": {"method": "Our DFT code repeated the stable states in r²SCAN+rVV10 as single points on VASP's structures and spins, with its own PAW files and its own energies of the elements. It then searched each for a lower electronic state, with the spin free and the atoms held. The structures, the band edges, any change in a larger supercell and any hydrogen-like estimate are taken from the first calculation, so those aren't checked.", "levels_above_valence_band": {"(+2/+1)": {"VASP_eV": 0.03, "dft_eV": 0.04, "difference_as_percent_of_the_gap": 0.5}, "(+1/0)": {"VASP_eV": 0.73, "dft_eV": 0.74, "difference_as_percent_of_the_gap": 0.6}, "(0/−1)": {"VASP_eV": 1.88, "dft_eV": 1.92, "difference_as_percent_of_the_gap": 1.6}}, "formation_energy_from_the_elements_in_mid_gap": {"VASP_eV": 2.2, "dft_eV": 2.21, "difference_as_percent": 0.4}, "search_by_charge": {"+2": "It found no state more than 0.05 eV lower.", "+1": "It found no state more than 0.05 eV lower.", "0": "It found no state more than 0.05 eV lower.", "−1": "It found no state more than 0.05 eV lower."}}}, "HSE06": {"method": {"name": "HSE06 supercell at one k-point, with the atoms relaxed from where r²SCAN+rVV10 left them after a search in PBEsol, and also from where the other hybrid did, and corrected for its size, with r²SCAN+rVV10's changes of energy in a larger supercell of 96 atoms", "program": "Our DFT code, after the semilocal runs in VASP 6.6.1, with our own scripts for the search, the relaxations and the size correction", "known_error": "As it's run here, against 45 measured levels of 3d metals on a site (19 in Si or Ge), this method was 0.18 eV off on average, or 16% of the gap (101% at worst), where guessing mid-gap is 24% off. Any that it didn't find in the gap (7) count as at its edge. That missed our pass mark, since it often mistook the change from one guest to another. As it's run here, 30 levels of 3d metals were 0.18 eV from measured ones on average, or 21% of their mean depth. Any that it didn't find in the gap (5) count as at its edge. The tests of the method as it's run here weren't blind: the calculation, and our rules for which values count, were refined after results on those cases had been seen, though nothing was fitted to them."}, "values": {"host_band_gap_eV": 2.75, "stable_charges": [1, 0, -1], "transition_levels": [{"charges": "+1/0", "above_valence_band_eV": 0.35, "below_conduction_band_eV": 2.41}, {"charges": "0/-1", "above_valence_band_eV": 1.91, "below_conduction_band_eV": 0.84}], "capture_of_a_carrier": {"charge_before": -1, "captures": "hole", "zero_phonon_line_eV": 1.91, "relaxation_energy_eV": 0.2, "mean_phonon_energy_meV": 22, "huang_rhys_factor": 9.0, "classical_barrier_to_nonradiative_capture_eV": 3.6, "emission_peak_if_radiative_eV": 1.71, "emission_width_at_300_K_eV": 0.25}}}, "DD-RSH-CAM": {"method": {"name": "DD-RSH-CAM supercell at one k-point, with the atoms relaxed from where r²SCAN+rVV10 left them after a search in PBEsol, and also from where the other hybrid did, and corrected for its size, with r²SCAN+rVV10's changes of energy in a larger supercell of 96 atoms", "program": "Our DFT code, after the semilocal runs in VASP 6.6.1, with our own scripts for the search, the relaxations and the size correction", "known_error": "As it's run here, against 42 measured levels of 3d metals on a site (19 in Si or Ge), this method was 0.23 eV off on average, or 19% of the gap (89% at worst), where guessing mid-gap is 24% off. Any that it didn't find in the gap (7) count as at its edge. That missed our pass mark, since it often mistook the change from one guest to another. It gave no value for 3 more. As it's run here, 27 levels of 3d metals were 0.44 eV from measured ones on average, or 51% of their mean depth. We count that as a miss. Any that it didn't find in the gap (7) count as at its edge. It gave no value for 3 more, which may be the harder ones. The tests of the method as it's run here weren't blind: the calculation, and our rules for which values count, were refined after results on those cases had been seen, though nothing was fitted to them."}, "values": {"host_band_gap_eV": 3.36, "stable_charges": [1, 0, -1], "transition_levels": [{"charges": "+1/0", "above_valence_band_eV": 0.11, "below_conduction_band_eV": 3.25}, {"charges": "0/-1", "above_valence_band_eV": 2.55, "below_conduction_band_eV": 0.81}], "capture_of_a_carrier": {"charge_before": -1, "captures": "hole", "zero_phonon_line_eV": 2.55, "relaxation_energy_eV": 0.2, "mean_phonon_energy_meV": 26, "huang_rhys_factor": 7.8, "classical_barrier_to_nonradiative_capture_eV": 6.81, "emission_peak_if_radiative_eV": 2.35, "emission_width_at_300_K_eV": 0.25}}}}, "agreement": "The functionals r²SCAN+rVV10, HSE06 and DD-RSH-CAM agree that this defect can turn positive (a donor level) or negative (an acceptor level), but not on its charges: in r²SCAN+rVV10 it is stable at a charge of +2, +1, 0 and −1; in HSE06 and DD-RSH-CAM at +1, 0 and −1. A level counts here however deep it is, and needn't dope the crystal. Of the levels that can be compared, (+1/0) differs most: r²SCAN+rVV10, HSE06 and DD-RSH-CAM put it 27%, 13% and 3% of the way up their gaps, and differ by 24% of the gap. These results aren't independent: the hybrids start from r²SCAN+rVV10's structures and spins, or from each other's, and try no other charge, and r²SCAN+rVV10 takes HSE06's band edges.", "formation_energy_from_the_elements_in_mid_gap": {"about": "The guest comes from its element at 0 K, and any atom that it replaces returns to its own, so no compound limits their chemical potentials. The Fermi level is in the middle of HSE06's gap, and each method has its own lowest charge there. The elements have r²SCAN's structures and magnetic orders in each method, but for weak moments and moves worth under 0.05 eV, and any change that r²SCAN found in a larger supercell is added in each. Unless it's noted otherwise, the r²SCAN and rev-vdW-DF2 values are VASP's, shifted by our DFT code's difference from it on single points in r²SCAN. The HSE06 value comes from the same code and supercells as its levels, with no dispersion forces. The rev-vdW-DF2 value comes from single points in VASP on r²SCAN's structures and spins, at each charge within 0.5 eV of the lowest in r²SCAN. HSE06's and rev-vdW-DF2's formation energies haven't been checked against measurements. HSE06's value rests on elemental Cr, and a hybrid is poorly suited to a magnetic metal.", "r²SCAN+rVV10": {"program": "VASP, shifted towards our DFT code", "charge": 0, "energy_eV": 2.21}, "HSE06": {"program": "our DFT code", "charge": 0, "energy_eV": 1.58, "by_charge_with_fermi_level_at_valence_band_top_eV": {"+1": 1.23, "0": 1.58, "−1": 3.49}}, "rev-vdW-DF2": {"program": "VASP, shifted towards our DFT code", "charge": 0, "energy_eV": 2.63}, "agreement": {"on_the_sign": "they agree", "spread_eV": 1.05, "spread_as_percent_of_the_mean_size": 49}}, "explaining_quantities": {"about": "These are for the first supercell, and the charges that came out stable, except those whose energy is only an estimate. Each functional relaxes from the last one's structure, and stops once it's predicted to gain under 8 meV more (16 in r²SCAN, after its first step), so distances may be a few hundredths of an Å off its own minimum, or still the last one's. One k-point can split bonds that should be equal, by as much as 6% for a soft centre in a narrow gap, and so a splitting of that size doesn't show a real distortion. A guest's move off its site may be false too. Orbitals are Kohn–Sham ones at the supercell's one k-point, which misses the band edges, and count from that functional's own valence-band top with no correction for the cell's charge, so they aren't transition levels. The nearest atoms needn't all be bonded.", "host_band_edges_on_r²SCAN+rVV10's_structure_with_the_mean_potentials_aligned": {"r²SCAN+rVV10": {"valence_band_top_eV": 0.0, "conduction_band_bottom_eV": 2.4}, "HSE06": {"valence_band_top_eV": -0.29, "conduction_band_bottom_eV": 2.46}}, "host_static_permittivity_in_r²SCAN_principal_values": [7.9, 7.9, 7.9], "r²SCAN+rVV10": {"moments_and_shares": "within VASP's atomic spheres", "nearest_atoms_of_the_replaced_atom_Å": {"Te": [2.79, 2.78, 2.79, 2.79]}, "by_charge": {"+2": {"nearest_atoms_Å": {"Te": [2.6, 2.6, 2.61, 2.61]}, "guest_off_its_site_Å": 0.02, "largest_move_of_a_host_atom_Å": 0.2, "the_cell's_moment_μB": 2, "moment_on_the_guest_μB": 2.75, "highest_filled_orbital": {"eV": -0.34, "percent_on_the_guest": 2}, "lowest_empty_orbital": {"eV": 0.24, "percent_on_the_guest": 54}}, "+1": {"nearest_atoms_Å": {"Te": [2.67, 2.67, 2.67, 2.67]}, "guest_off_its_site_Å": 0.09, "largest_move_of_a_host_atom_Å": 0.19, "the_cell's_moment_μB": 3, "moment_on_the_guest_μB": 3.08, "highest_filled_orbital": {"eV": 0.02, "percent_on_the_guest": 46}, "lowest_empty_orbital": {"eV": 0.58, "percent_on_the_guest": 62}}, "0": {"nearest_atoms_Å": {"Te": [2.73, 2.74, 2.74, 2.74]}, "guest_off_its_site_Å": 0.02, "largest_move_of_a_host_atom_Å": 0.15, "the_cell's_moment_μB": 4, "moment_on_the_guest_μB": 3.44, "highest_filled_orbital": {"eV": 0.62, "percent_on_the_guest": 66}, "lowest_empty_orbital": {"eV": 1.16, "percent_on_the_guest": 75}}, "-1": {"nearest_atoms_Å": {"Te": [2.76, 2.77, 2.77, 2.77]}, "guest_off_its_site_Å": 0.02, "largest_move_of_a_host_atom_Å": 0.06, "the_cell's_moment_μB": 5, "moment_on_the_guest_μB": 3.78, "highest_filled_orbital": {"eV": 1.8, "percent_on_the_guest": 86}, "lowest_empty_orbital": {"eV": 3.22, "percent_on_the_guest": 1}}}}, "HSE06": {"moments_and_shares": "Hirshfeld's and Voronoi's, in our DFT code", "nearest_atoms_of_the_replaced_atom_Å": {"Te": [2.79, 2.78, 2.79, 2.79]}, "by_charge": {"+1": {"no_atom_moved_in_this_functional": true, "nearest_atoms_Å": {"Te": [2.67, 2.67, 2.67, 2.67]}, "guest_off_its_site_Å": 0.09, "largest_move_of_a_host_atom_Å": 0.19, "the_cell's_moment_μB": 3, "moment_on_the_guest_μB": 3.46, "highest_filled_orbital": {"eV": -0.21, "percent_on_the_guest": 12}, "lowest_empty_orbital": {"eV": 0.98, "percent_on_the_guest": 48}}, "0": {"no_atom_moved_in_this_functional": true, "nearest_atoms_Å": {"Te": [2.73, 2.74, 2.74, 2.74]}, "guest_off_its_site_Å": 0.02, "largest_move_of_a_host_atom_Å": 0.15, "the_cell's_moment_μB": 4, "moment_on_the_guest_μB": 3.82, "highest_filled_orbital": {"eV": 0.17, "percent_on_the_guest": 28}, "lowest_empty_orbital": {"eV": 2.03, "percent_on_the_guest": 67}}, "-1": {"no_atom_moved_in_this_functional": true, "nearest_atoms_Å": {"Te": [2.76, 2.77, 2.77, 2.77]}, "guest_off_its_site_Å": 0.02, "largest_move_of_a_host_atom_Å": 0.06, "the_cell's_moment_μB": 5, "moment_on_the_guest_μB": 4.42, "highest_filled_orbital": {"eV": 1.5, "percent_on_the_guest": 67}, "lowest_empty_orbital": {"eV": 3.67, "percent_on_the_guest": 1}}}}, "DD-RSH-CAM": {"moments_and_shares": "Hirshfeld's and Voronoi's, in our DFT code", "nearest_atoms_of_the_replaced_atom_Å": {"Te": [2.78, 2.78, 2.78, 2.78]}, "by_charge": {"+1": {"nearest_atoms_Å": {"Te": [2.71, 2.72, 2.76, 2.78]}, "guest_off_its_site_Å": 0.1, "largest_move_of_a_host_atom_Å": 0.13, "the_cell's_moment_μB": 3, "moment_on_the_guest_μB": 3.71, "highest_filled_orbital": {"eV": -0.31, "percent_on_the_guest": 2}, "lowest_empty_orbital": {"eV": 0.74, "percent_on_the_guest": 17}}, "0": {"nearest_atoms_Å": {"Te": [2.79, 2.8, 2.8, 2.8]}, "guest_off_its_site_Å": 0.01, "largest_move_of_a_host_atom_Å": 0.12, "the_cell's_moment_μB": 4, "moment_on_the_guest_μB": 3.86, "highest_filled_orbital": {"eV": -0.16, "percent_on_the_guest": 9}, "lowest_empty_orbital": {"eV": 3.5, "percent_on_the_guest": 68}}, "-1": {"nearest_atoms_Å": {"Te": [2.81, 2.81, 2.82, 2.82]}, "guest_off_its_site_Å": 0.01, "largest_move_of_a_host_atom_Å": 0.05, "the_cell's_moment_μB": 5, "moment_on_the_guest_μB": 4.57, "highest_filled_orbital": {"eV": 1.1, "percent_on_the_guest": 57}, "lowest_empty_orbital": {"eV": 4.31, "percent_on_the_guest": 0}}}}}, "structure": {"host": {"relaxed_in": "r²SCAN+rVV10", "relaxed_by": "our DFT code", "cell": {"a": 6.458}, "sites": [["Mg", "3c", 0, 0.5, 0.5], ["Cd", "1a", 0, 0, 0], ["Te", "4e", 0.2529, 0.2529, 0.2529]], "starting_structure": "an ordered model of a disordered alloy, made by putting other elements into a structure from the Materials Project or the Crystallography Open Database and relaxing it with the learned potential PET-OMat"}, "defect_in_r²SCAN+rVV10": {"supercell_vectors_Å": [[6.458, -6.458, 6.458], [6.458, -6.458, -6.458], [6.458, 12.917, 0.0]], "the_16_nearest_atoms_from_the_guest_by_charge_Å": {"+2": [["Te", 1.52, 1.5, 1.49], ["Te", -1.5, -1.51, 1.49], ["Te", 1.5, -1.51, -1.5], ["Te", -1.5, 1.5, -1.51], ["Mg", -3.23, -0.08, -3.23], ["Mg", 3.23, 0.06, -3.22], ["Mg", -3.25, 0.05, 3.22], ["Mg", -3.23, 3.24, 0.05], ["Mg", 3.26, -0.06, 3.22], ["Mg", -3.25, -3.24, -0.08], ["Mg", 3.27, 3.22, -0.08], ["Mg", 3.24, -3.26, 0.04], ["Cd", -0.07, 3.27, 3.24], ["Cd", 0.11, 3.26, -3.27], ["Cd", 0.08, -3.29, 3.24], ["Cd", -0.1, -3.28, -3.27]], "+1": [["Te", -1.67, 1.57, -1.37], ["Te", 1.69, -1.53, -1.4], ["Te", -1.61, -1.42, 1.59], ["Te", 1.59, 1.47, 1.57], ["Cd", -0.05, -3.14, -3.07], ["Cd", 0.06, 3.18, -3.06], ["Mg", -3.28, 0.0, -3.12], ["Cd", 0.0, -3.16, 3.25], ["Mg", 3.3, 0.04, -3.13], ["Mg", -3.27, -3.17, 0.04], ["Cd", 0.0, 3.2, 3.25], ["Mg", 3.27, 3.21, 0.04], ["Mg", 3.27, -0.04, 3.3], ["Mg", 3.31, -3.25, 0.13], ["Mg", -3.28, 0.09, 3.31], ["Mg", -3.31, 3.3, 0.14]], "0": [["Te", -1.67, -1.43, 1.62], ["Te", 1.66, 1.47, 1.61], ["Te", 1.66, -1.46, -1.62], ["Te", -1.66, 1.49, -1.6], ["Cd", -0.03, -3.14, 3.2], ["Cd", -0.01, -3.13, -3.21], ["Cd", 0.0, 3.16, -3.19], ["Mg", -3.23, -3.13, -0.01], ["Mg", 3.21, -3.14, 0.0], ["Cd", 0.02, 3.17, 3.19], ["Mg", 3.22, 3.16, 0.0], ["Mg", -3.22, 3.18, -0.01], ["Mg", 3.28, -0.03, 3.28], ["Mg", -3.3, 0.08, 3.29], ["Mg", -3.31, 0.03, -3.29], ["Mg", 3.3, 0.02, -3.3]], "-1": [["Te", 1.63, 1.58, 1.57], ["Te", -1.64, -1.58, 1.57], ["Te", 1.61, -1.58, -1.6], ["Te", -1.62, 1.58, -1.6], ["Cd", 0.02, 3.2, 3.19], ["Cd", -0.04, -3.2, 3.19], ["Mg", 3.19, 0.01, 3.2], ["Mg", 3.19, -3.21, -0.05], ["Mg", 3.2, 3.21, 0.0], ["Mg", -3.21, -0.02, 3.2], ["Mg", -3.21, -3.2, 0.0], ["Mg", -3.21, 3.21, -0.05], ["Mg", 3.2, -0.04, -3.24], ["Cd", -0.06, 3.2, -3.24], ["Mg", -3.22, 0.04, -3.23], ["Cd", 0.04, -3.21, -3.24]]}}}, "notes": {"on all the methods": ["Charges from +4 to −2 were calculated, in a supercell of 48 atoms whose images lie 11.2 Å apart. There, at one mean-value k-point, away from Γ, VASP relaxed 54 defect structures with PBEsol, and then, with r²SCAN+rVV10, the best at each charge that the defect held. A relaxation stops, often at its first step in the second functional, once it is predicted to gain under 4 meV more in the first or 8 meV in the second (16 after its first step), and that gain is counted. One that runs out of steps may have up to 50 meV left. The size correction (after Kumagai and Oba) uses a static permittivity of 7.9. Of the structures in PBEsol, 16 began from random distortions, at charges of +2, +1, 0 and −1. Where PBEsol left other forms near the best there, the lowest few were relaxed in r²SCAN+rVV10 too. That stage found no clearly lower state that is counted.", "Only the nearest neighbours are listed, so longer bonds may be left out.", "Every value leaves out spin–orbit coupling, which in r²SCAN+rVV10 narrows the host's gap by 0.26 eV (11%).", "The host was relaxed with its symmetry kept. On a coarser k-mesh that both codes took, VASP's gap with the supercell's PAW files differs from our DFT code's in HSE06 by −0.081 eV (−3.0%), and in DD-RSH-CAM by −0.085 eV (−2.5%). The conduction-band bottom is set by our DFT code's gap, so depths below it from VASP's cells would change by as much against VASP's own.", "DD-RSH-CAM's share of exact exchange comes from the electronic permittivity in r²SCAN, and wasn't made self-consistent. Fitted to the screening in the random-phase approximation on r²SCAN's bands, its inverse range is 1.11 Å⁻¹.", "The search can still miss a lower structure. In 91 settled defects of a random sample, twelve further random starting structures at each charge that they held lowered the least energy at some Fermi level by over 0.1 eV in 11, in r²SCAN's first supercell. The median of those falls was 0.4 eV (17% of the gap), and the largest 1.9 eV. Counting unstable charges too, 27 of 424 states fell by over 0.1 eV. This record's values include no such further random structures.", "To scale any error here, 0.1 eV is 3.6% of this crystal's gap in HSE06. The tests and other runs of ours that the methods' notes cite mostly used earlier builds of the programs."], "on r²SCAN+rVV10": ["Aligned by the mean electrostatic potential, HSE06's valence-band top lies 0.29 eV below r²SCAN+rVV10's, and its conduction-band bottom 0.06 eV above r²SCAN+rVV10's, whose gap is 2.40 eV with the supercell's settings. Unless it is said below, a deep level stays put while those edges move, so its depth changes by that edge's shift.", "With r²SCAN+rVV10, VASP also relaxed the states that are stable or nearly so in a larger supercell, of 96 atoms whose images lie 15.8 Å apart, and corrected them likewise. That changed their energies by −0.12 eV at +2, −0.03 eV at +1, −0.02 eV at 0 and −0.02 eV at −1. The results include those changes, while the structures and the relaxation that follows a capture are the first cell's. Any other charge takes the change of the nearest one that was repeated. Counting from the valence-band top, the first cell alone gave (+1/0) at 0.71 eV; (0/−1) at 1.88 eV.", "At a charge of +2, with two unpaired electrons and 79% of the atoms' spin on one Cr, it has 4 Te at 2.60 Å, where Mg had 4 Te at 2.79 Å. At a charge of +1, with three unpaired electrons and 87% of the atoms' spin on one Cr, it has 4 Te at 2.67 Å, where Mg had 4 Te at 2.79 Å. At a charge of 0, with four unpaired electrons and 94% of the atoms' spin on one Cr, it has 4 Te at 2.74 Å, where Mg had 4 Te at 2.79 Å. At a charge of −1, with five unpaired electrons and 95% of the atoms' spin on one Cr, it has 4 Te at 2.77 Å, where Mg had 4 Te at 2.79 Å.", "These energies put the crystal 1 meV per atom above its competing phases of other formulas, which is within the functional's error, so it is taken as level with them, which narrows the chemical potentials' range or fixes them.", "At a charge of −1 the defect can capture a hole from the valence-band top, which frees 1.88 eV. The atoms then move, by 4.3 amu^½ Å in mass-weighted distance, and give 0.21 eV to phonons, so the emission peaks at 1.67 eV. Of that relaxation, 0.09 eV is the correction for the cell's size, mostly for the ions' polarisation beyond it. The motion and its forces are only those within the cell. By the forces that set off that motion, the phonons' mean energy is 22 meV, and so the Huang–Rhys factor is 9.6. That makes the band 0.16 eV wide at half its height in the cold, and 0.25 eV at 300 K. The two states' parabolas cross 3.3 eV up, which is the classical barrier to capture without light. Any error in HSE06's gap passes into these energies. Stiff modes rule the phonons' mean energy, so the Huang–Rhys factor is a lower bound. This isn't the light of a transition within Cr's own d or f shells, which wasn't calculated. In our tests of an earlier version of this method in GaN, emission peaks were 0.15 to 0.9 eV too low, or 4 to 26% of its gap.", "Where Cr has a partly filled d or f shell, its levels are less sure, since r²SCAN misplaces such a shell. That near the valence-band top, and at so high a charge, (+2/+1) may not lie in the gap at all, given the error of the correction for the cell's size.", "No formation energy is given at a charge of +4, where the spin that lay lowest in PBEsol had some of its charge in a band, so that the one that was kept may be an excited state.", "The level (+2/+1) lies inside r²SCAN's own valence band, and would leave the gap if it moved with that edge to HSE06's. HSE06 often makes so wide a gap too narrow, by a few tenths of an eV or, in the widest, by over 2 eV, so levels may lie further from one edge or both than is given, and one just inside the true gap may be missed. The edges' error also passes into the formation energies of charged states, and of those with a shallow or localised carrier.", "The chemical potentials rest on energies at 0 K in r²SCAN+rVV10, by our DFT code, of the elements, the host and any competing phases, each relaxed within its symmetry and searched for lower magnetic states in small cells. Those phases were picked from lists of known and predicted crystals by earlier calculations and learned potentials' estimates, so one may have been missed. Unmeasured cells that seem to be only the host with a little of the guest weren't counted."], "on HSE06": ["Our DFT code then relaxed the perfect cell and seven of the defect's structures in HSE06, on the same lattice but without dispersion forces. The perfect cell's atoms hardly moved. The valence-band top and the gap of 2.75 eV are HSE06's by our DFT code for the crystal's own cell, whose atoms were relaxed likewise, but on a k-mesh and with its symmetry kept. That hardly changed the gap.", "At each structure's end our DFT code searched for a lower electronic state, with the net spin free. The atoms were held in that search, so it can miss a state that is lower only once they have moved. At a charge of +4 it found a state 0.54 eV lower, with a net moment of 0.0 μB, which isn't counted, since a carrier is in a band or a wide orbital there, which gains too much by exchange with itself in so small a cell.", "At a charge of +2 the defect was also relaxed from the structure and spin that it has in DD-RSH-CAM, which gave no clearly lower state that it holds tightly.", "With r²SCAN+rVV10, VASP also relaxed the states that are stable or nearly so in a larger supercell, of 96 atoms whose images lie 15.8 Å apart, and corrected them likewise. That changed their energies by −0.12 eV at +2, −0.03 eV at +1, −0.02 eV at 0 and −0.02 eV at −1. HSE06 wasn't run in that cell, and its energies at those charges are given the same changes. Any other charge takes the change of the nearest one that was repeated.", "As the Fermi level rises through the gap, the defect's charge goes from +1 to 0, then −1. (+1/0) lies 0.35 eV above the valence-band top and 2.41 eV below the conduction-band bottom. (0/−1) lies 1.91 eV above the valence-band top and 0.84 eV below the conduction-band bottom.", "Counting from the valence-band top, the study from r²SCAN+rVV10's energies, in the same gap, has (+2/+1) at 0.03 eV; (+1/0) at 0.73 eV; (0/−1) at 1.88 eV.", "At a charge of +1, with three unpaired electrons and 88% of the atoms' spin on one Cr, it has 4 Te at 2.67 Å, where Mg had 4 Te at 2.79 Å. At a charge of 0, with four unpaired electrons and 95% of the atoms' spin on one Cr, it has 4 Te at 2.74 Å, where Mg had 4 Te at 2.79 Å. At a charge of −1, with five unpaired electrons and 88% of the atoms' spin on one Cr, it has 4 Te at 2.77 Å, where Mg had 4 Te at 2.79 Å.", "The defect's own relaxation in HSE06 gained 0.08 eV at +4, 0.00 eV at +2, 0.00 eV at +1, 0.00 eV at 0 and 0.00 eV at −1.", "At a charge of −1 the defect can capture a hole from the valence-band top, which frees 1.91 eV. The atoms then move, by 4.3 amu^½ Å in mass-weighted distance, and give 0.20 eV to phonons, so the emission peaks at 1.71 eV. Of that relaxation, 0.09 eV is the correction for the cell's size, mostly for the ions' polarisation beyond it. The motion and its forces are only those within the cell. By the forces that set off that motion, the phonons' mean energy is 22 meV, and so the Huang–Rhys factor is 9.0. That makes the band 0.16 eV wide at half its height in the cold, and 0.25 eV at 300 K. The two states' parabolas cross 3.6 eV up, which is the classical barrier to capture without light. Any error in HSE06's gap passes into these energies. Stiff modes rule the phonons' mean energy, so the Huang–Rhys factor is a lower bound. This isn't the light of a transition within Cr's own d or f shells, which wasn't calculated. This hybrid's light, as it's calculated here, wasn't checked against measurement.", "Where Cr has a partly filled d or f shell, its levels are less sure, since its starting structures and spins come from semilocal functionals, and a hybrid too can misplace such a shell.", "HSE06 often makes so wide a gap too narrow, by a few tenths of an eV or, in the widest, by over 2 eV, so levels may lie further from one edge or both than is given, and one just inside the true gap may be missed."], "on DD-RSH-CAM": ["Our DFT code then relaxed the perfect cell and seven of the defect's structures in DD-RSH-CAM, on the same lattice but without dispersion forces. The perfect cell's atoms moved by up to 0.01 Å, which gained 0.00 eV, and the defect's structures were given the same moves beforehand. The valence-band top and the gap of 3.36 eV are DD-RSH-CAM's by our DFT code for the crystal's own cell, whose atoms were relaxed likewise, but on a k-mesh and with its symmetry kept. That narrowed the gap by 0.01 eV. DD-RSH-CAM's share of exact exchange falls from 100% at short range to 18% at long range, which is the inverse of the crystal's electronic permittivity, and is half way between at 0.4 Å.", "At each structure's end our DFT code searched for a lower electronic state, with the net spin free. The atoms were held in that search, so it can miss a state that is lower only once they have moved. For the states that count it found none more than 0.03 eV lower.", "At a charge of +2 the defect was also relaxed from the structure and spin that it has in HSE06, which gave no clearly lower state that it holds tightly.", "With r²SCAN+rVV10, VASP also relaxed the states that are stable or nearly so in a larger supercell, of 96 atoms whose images lie 15.8 Å apart, and corrected them likewise. That changed their energies by −0.12 eV at +2, −0.03 eV at +1, −0.02 eV at 0 and −0.02 eV at −1. DD-RSH-CAM wasn't run in that cell, and its energies at those charges are given the same changes. Any other charge takes the change of the nearest one that was repeated.", "As the Fermi level rises through the gap, the defect's charge goes from +1 to 0, then −1. (+1/0) lies 0.11 eV above the valence-band top and 3.25 eV below the conduction-band bottom. (0/−1) lies 2.55 eV above the valence-band top and 0.81 eV below the conduction-band bottom.", "Counting from the valence-band top, the study from r²SCAN+rVV10's energies, in HSE06's gap of 2.8 eV, has (+2/+1) at 0.03 eV; (+1/0) at 0.73 eV; (0/−1) at 1.88 eV. That puts (+2/+1) 2.73 eV, (+1/0) 2.02 eV and (0/−1) 0.87 eV below HSE06's conduction-band bottom.", "At a charge of +1, with three unpaired electrons and 84% of the atoms' spin on one Cr, it has 4 Te at 2.71 to 2.78 Å, where Mg had 4 Te at 2.78 Å. At a charge of 0, with four unpaired electrons and 96% of the atoms' spin on one Cr, it has 4 Te at 2.80 Å, where Mg had 4 Te at 2.78 Å. At a charge of −1, with five unpaired electrons and 91% of the atoms' spin on one Cr, it has 4 Te at 2.82 Å, where Mg had 4 Te at 2.78 Å.", "In DD-RSH-CAM some of the charge is in a band at a charge of +4, so that state is left out.", "The defect's own relaxation in DD-RSH-CAM gained 0.15 eV at +2, 0.07 eV at +1, 0.04 eV at 0 and 0.03 eV at −1.", "At a charge of −1 the defect can capture a hole from the valence-band top, which frees 2.55 eV. The atoms then move, by 4.0 amu^½ Å in mass-weighted distance, and give 0.20 eV to phonons, so the emission peaks at 2.35 eV. Of that relaxation, 0.10 eV is the correction for the cell's size, mostly for the ions' polarisation beyond it. The motion and its forces are only those within the cell. By the forces that set off that motion, the phonons' mean energy is 26 meV, and so the Huang–Rhys factor is 7.8. That makes the band 0.17 eV wide at half its height in the cold, and 0.25 eV at 300 K. The two states' parabolas cross 6.8 eV up, which is the classical barrier to capture without light. Any error in DD-RSH-CAM's gap passes into these energies. Stiff modes rule the phonons' mean energy, so the Huang–Rhys factor is a lower bound. This isn't the light of a transition within Cr's own d or f shells, which wasn't calculated. This hybrid's light, as it's calculated here, wasn't checked against measurement.", "Where Cr has a partly filled d or f shell, its levels are less sure, since its starting structures and spins come from semilocal functionals, and a hybrid too can misplace such a shell.", "These further numbers aren't settled. A state at a charge of +4 isn't counted, since a carrier is held only weakly or loosely, and a distortion that wasn't calculated might trap it. If it is counted, then by DD-RSH-CAM's own states, at +4, +2, +1, 0 and −1, the uncounted state at a charge of +4 misses being stable by 1.26 eV. The energy of so spread a hole depends on the cell. At its one k-point, the perfect crystal's highest filled level lies 0.29 eV below the valence-band top, and the hole gains up to 0.28 eV by exchange with itself.", "The level (+1/0) lies so near the valence-band top that the charge +1 may not be stable."]}, "run_times": ["HSE06 single point, with a search for lower states, in our DFT code, 2 runs (48 atoms): 387 to 3,402 s each on 8 vCPUs (Intel Xeon).", "HSE06 relaxation, with a search for lower states, in our DFT code, 8 runs (48 atoms): 166 to 4,359 s each on 8 vCPUs (AMD EPYC, Intel Xeon).", "HSE06 band edges of the host in our DFT code, 2 runs (8 atoms): 9 to 14 s each on 16 vCPUs (AMD EPYC).", "HSE06 relaxation of the host's own cell in our DFT code (8 atoms): 12 s on 8 vCPUs (Intel Xeon).", "DD-RSH-CAM single point, with a search for lower states, in our DFT code, 2 runs (48 atoms): 474 to 3,050 s each on 8 vCPUs (AMD EPYC, Intel Xeon).", "DD-RSH-CAM relaxation, with a search for lower states, in our DFT code, 8 runs (48 atoms): 357 to 9,571 s each on 8 vCPUs (AMD EPYC, Intel Xeon).", "DD-RSH-CAM band edges of the host in our DFT code, 2 runs (8 atoms): 14 to 17 s each on 16 vCPUs (AMD EPYC).", "DD-RSH-CAM relaxation of the host's own cell in our DFT code (8 atoms): 51 s on 8 vCPUs (Intel Xeon).", "HSE06 single point of a reference in our DFT code, 2 runs (2 atoms): 15 to 29 s each on 8 vCPUs (AMD EPYC).", "r²SCAN+rVV10 single point, with a search for lower states, in our DFT code, 5 runs (48 atoms): 52 to 551 s each on 8 vCPUs (AMD EPYC, Intel Xeon).", "r²SCAN+rVV10 single point of a reference in our DFT code, 2 runs (2 atoms): 6 to 14 s each on 8 vCPUs (AMD EPYC, Intel Xeon)."]}